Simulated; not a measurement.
{"subject": "A step of wet etching: the Zr–O bond of Zr(OH)₃–OZr(OH)₃, attacked in water by NH₃, with 3 further water molecules", "context": "The cluster is a free molecule that stands for one site of ZrO₂, with no lattice to hold it. A metal starts with at most four neighbours here, fewer than it has in many solids, and so may react far more easily than its film. Its levels include its uptake of water, which is taken to be fast, so they aren't like for like with a nonmetal's. It can take up only the case's own few waters, which it shares with any second metal, so it may still have too few. The etchant is met in ammonia and the SC-1 clean. Clusters and etchants are crossed systematically, so this needn't be a workable etch, and one step's rate isn't a film's etch rate.", "cluster_smiles": "[OH][Zr]([OH])([OH])[O:2][Zr:1]([OH])([OH])[OH]", "etchant_smiles": "[NH3:3]", "numbered_atoms": "1 is the centre, 2 leaves it, and 3 or an atom like it attacks. Protons on N, O, S and halogens are free to move, so the names are of the starting forms.", "total_charge": 0, "method": {"search": "A learned potential (OrbMol-v2), with a correction for the solvent that we fitted to DFT, searched at random for the complexes, intermediates and saddles, with protons passing directly or by way of the other molecules. It kept only paths on which the named etchant breaks the named bond, though a water may bind the centre too, and which leave the cluster's other bonds whole. So an attack by another of the molecules, on another bond or on a capping group may be faster. It also left out structures with a further bridge to a metal, which can be much lower. Most of that search ran on a quicker network that we taught to copy the potential, which then refined the lowest. A second search tried more of the waters on each metal, and other ways of sharing them and their protons, at the minima and saddles of the likelier paths, and a third did so again at those that then seemed to decide the barrier. DFT converged those that seemed clearly lower, and ωB97M-V chose among them. B3LYP-D4 binds each of a metal's ligands about 10 kJ/mol more weakly than ωB97M-V. That, and its liking for H₃O⁺, were then allowed for in choosing those forms, the paths and the side wells. All structures are closed shells, so no path by way of radicals, or of the solid's own electrons and holes, was searched.", "structures_and_vibrations": "B3LYP-D4 in PySCF, in a C-PCM continuum of water with SMD's radii (but at least 2 Å for metals), then converged the lowest candidates, followed each saddle downhill to both its ends by relaxations in short steps, and gave the vibrations, by differences of its forces. Its basis is def2-SVP on H to F, and def2-TZVP on heavier atoms without the main groups' f functions, with diffuse functions on N, chalcogens and halogens. Every structure, vibration and energy here is from DFT or beyond. ", "energies": "Final energies are single points by PySCF, in the def2-TZVPD basis with density fitting, in SMD's continuum of water at 25 °C, with SMD18's radii for Br and I and at least 2 Å for each metal. Elements past Kr have def2's scalar-relativistic core potentials, and there is no other relativity, no spin–orbit coupling and no counterpoise correction. The second continuum is C-PCM, with 1.2 times the van der Waals radii (1.32 Å for H, and at least 2.4 Å for metals) and no surface tensions. The values in a vacuum are on the same structures. There most ions with two or more negative charges don't bind their last electrons, which only the basis holds in. CCSD(T) is a composite estimate of its basis limit in a vacuum, with ωB97M-V's solvation energy added: Hartree–Fock in quadruple zeta, MP2's correlation extrapolated from triple and quadruple zeta (both by PySCF), and Psi4's DLPNO-CCSD(T) less its local MP2 in triple zeta, with its normal cut-offs, but for a tight one on pairs and looser ones on triples. The bases are jun-cc-pV(n+d)Z for H, B to F and Al to Cl, cc-pwCVnZ for the d block, and aug-cc-pwCVnZ less its highest diffuse shell for the heavier p block, with core potentials from Cu on. The d block's outer cores and the heavier p block's d shells are correlated, and other cores are frozen. On 14 small reactions of ours, the local approximation was 0.014 eV (0.6% of their mean size) from canonical CCSD(T) on average, and at most 0.04 eV (3%), and bound every complex a little too weakly.", "charges_and_bond_orders": "Charges, Wiberg's bond orders (both in intrinsic atomic orbitals) and frontier levels are ωB97M-V's in SMD. Atoms are numbered by their lines in that point's own structure, and angles are in degrees.", "free_energies": "A free energy adds to each method's energy the zero-point and thermal terms of a rigid rotor and harmonic oscillator, with Grimme's free-rotor entropy for soft modes, at 1 mol/L. Each state is the lowest arrangement that was found for it, with no symmetry number or entropy of conformers, so values are for one bond. Changes of conformer and of hydrogen bonds, the moves of protons away from an intermediate's centre or within the reactants' and products' complexes, and a metal's uptake of water are all taken to be fast.", "barriers_and_rates": "The barrier is the largest rise in free energy along the path, from the separate reactants, their complex, or any intermediate that is reached before that rise's top. B3LYP-D4, with estimated thermal terms, judges which minima off the path are so reached. But where such a minimum seemed deep enough to raise the barrier, and its way in lay within about 30 kJ/mol of that top, ωB97M-V at 25 °C settles it for all methods. Every method's barrier is along the path that is lowest by ωB97M-V, which needn't be its own lowest. Rates are Eyring's, with no tunnelling or recrossing. The continuum is that of pure water at 25 °C at every temperature, which is a rough stand-in for a hot or concentrated bath, and its own entropy is counted in the energy. Bringing molecules together costs a gas's entropy here, so a barrier from the separate reactants probably grows too fast with temperature, by roughly 15 kJ/mol in 100 K, and these rates give no reliable activation energy."}, "known_errors": "These calculations missed their check against measurements, in every method. On 31 measured rates of molecules in water, ωB97M-V's barriers are 13 kJ/mol (17%) off on average, which is over a hundredfold in rate. It orders 49 of 53 clearly different pairs of molecules' rates rightly, but its differences are about as far off as the measured ones are large. Against 19 etch rates of Si, Ge and their compounds, each taken as one site's barrier, it's 27 kJ/mol (30%) off, and orders only 16 of 21 clear pairs rightly, so it doesn't predict selectivities. Its 22 activation energies are 30 kJ/mol (51%) too low on average. No molecule tested an oxidation, fluoride's attack on Si, or any bond of Si or Ge but Si–O, and nothing tested HfO₂, ZrO₂, a low-k film or any III–V compound but AlN. For metals, ωB97M-V's barriers are 15 kJ/mol (29%) too low on average for eight exchanges on dissolved Al and Ga. Against nine etch rates of metals' oxides they are 44 (54%) too low, and order only 8 of 14 clear pairs rightly. In our own tests, three new searches in place of the one, with an earlier and less thorough way of following them up, moved 102 barriers by 4 kJ/mol (6%) on average, 13 of them by over 10, and by at most 26. Converging and vibrating the structures again in a triple-zeta basis on every atom moved 21 smaller cases' barriers by 1.2 kJ/mol (1.4%) on average, and by at most 4. The forces leave out the grid's response. Adding it, on a finer grid, moved 34 structures' free energies by 0.3 kJ/mol on average (0.4% of a typical barrier), and by at most 3.", "separate_reactants": {"about": "The zero of every level is the cluster alone at 1 mol/L, and the etchant together with its waters at 1 mol/L, each in the continuum. Its metal has taken up no more water there, so the other levels include any that it then binds.", "cluster": {"centre": "Zr6", "centre's_charge": 1.84, "centre's_neighbours": [{"atoms": "Zr6–O5", "group": "O(Zr), which leaves", "length_ang": 1.965, "bond_order": 0.93, "charge": -0.84, "hydrogen_bonds_accepted": 0}, {"atoms": "Zr6–O7", "group": "OH", "length_ang": 2.01, "bond_order": 0.8, "charge": -0.86, "hydrogen_bonds_accepted": 1, "angle_from_the_leaving_atom": 103}, {"atoms": "Zr6–O8", "group": "OH", "length_ang": 1.994, "bond_order": 0.86, "charge": -0.87, "hydrogen_bonds_accepted": 0, "angle_from_the_leaving_atom": 111}, {"atoms": "Zr6–O9", "group": "OH", "length_ang": 1.986, "bond_order": 0.89, "charge": -0.86, "hydrogen_bonds_accepted": 0, "angle_from_the_leaving_atom": 114}], "highest_filled_eV": -10.892, "lowest_empty_eV": 0.507}, "etchant_with_its_waters": {"molecules": "NH₃ + 3 H₂O", "highest_filled_eV": -10.594, "imaginary_modes_counted_as_real_per_cm": ["14i"]}}, "mechanism": "binding first: the metal takes a new group, beside its waters or in place of one, and the bond breaks afterwards", "lowest_path_found": [{"point": "the reactants' complex", "molecules": "Zr₂H₁₁O₁₀⁻ + NH₄⁺", "free_energy_at_25_C_kJ_per_mol": {"ωB97M-V": -58.1, "PBE0-D3(BJ)": -37.9, "r²SCAN-D4": -56.5, "LC-ωPBE-D3(BJ)": -56.5, "ωB97M-V in C-PCM": -99.1}, "energy_without_thermal_terms_by_ωB97M-V_kJ_per_mol": -142.2, "centre": "Zr6", "centre's_charge": 1.72, "centre's_neighbours": [{"atoms": "Zr6–O5", "group": "OH(Zr), which leaves", "length_ang": 2.185, "bond_order": 0.45, "charge": -0.83, "hydrogen_bonds_accepted": 0}, {"atoms": "Zr6–O7", "group": "OH", "length_ang": 2.022, "bond_order": 0.82, "charge": -0.88, "hydrogen_bonds_accepted": 0, "angle_from_the_leaving_atom": 97}, {"atoms": "Zr6–O8", "group": "OH", "length_ang": 2.109, "bond_order": 0.61, "charge": -0.89, "hydrogen_bonds_accepted": 1, "angle_from_the_leaving_atom": 83}, {"atoms": "Zr6–O9", "group": "OH₂", "length_ang": 2.369, "bond_order": 0.27, "charge": -0.74, "hydrogen_bonds_accepted": 0, "angle_from_the_leaving_atom": 81}, {"atoms": "Zr6–O12", "group": "OH", "length_ang": 2.026, "bond_order": 0.82, "charge": -0.88, "hydrogen_bonds_accepted": 0, "angle_from_the_leaving_atom": 164}, {"atoms": "Zr6–O13", "group": "OH", "length_ang": 2.09, "bond_order": 0.64, "charge": -0.89, "hydrogen_bonds_accepted": 1, "angle_from_the_leaving_atom": 85}]}, {"point": "saddle 1", "what": "Between the two ends of its descents, Zr6–N10 forms.", "unstable_mode_per_cm": "145i", "that_mode_mostly_changes": ["Zr6–N10"], "free_energy_at_25_C_kJ_per_mol": {"ωB97M-V": -44.0, "PBE0-D3(BJ)": -19.7, "r²SCAN-D4": -38.4, "LC-ωPBE-D3(BJ)": -38.7, "ωB97M-V in C-PCM": -88.8}, "energy_without_thermal_terms_by_ωB97M-V_kJ_per_mol": -112.4, "centre": "Zr6", "centre's_charge": 1.76, "centre's_neighbours": [{"atoms": "Zr6–O5", "group": "OH(Zr), which leaves", "length_ang": 2.205, "bond_order": 0.43, "charge": -0.83, "hydrogen_bonds_accepted": 0}, {"atoms": "Zr6–O8", "group": "OH", "length_ang": 2.054, "bond_order": 0.68, "charge": -0.87, "hydrogen_bonds_accepted": 1, "angle_from_the_leaving_atom": 88}, {"atoms": "Zr6–O9", "group": "OH", "length_ang": 2.038, "bond_order": 0.76, "charge": -0.91, "hydrogen_bonds_accepted": 0, "angle_from_the_leaving_atom": 80}, {"atoms": "Zr6–N10", "group": "NH₃", "length_ang": 3.228, "bond_order": 0.07, "charge": -0.85, "hydrogen_bonds_accepted": 1, "angle_from_the_leaving_atom": 94}, {"atoms": "Zr6–O12", "group": "OH", "length_ang": 1.998, "bond_order": 0.88, "charge": -0.85, "hydrogen_bonds_accepted": 0, "angle_from_the_leaving_atom": 173}, {"atoms": "Zr6–O13", "group": "OH", "length_ang": 2.039, "bond_order": 0.74, "charge": -0.83, "hydrogen_bonds_accepted": 1, "angle_from_the_leaving_atom": 85}]}, {"point": "intermediate 1", "what": "an intermediate with the bond whole, and a new group other than water on the metal", "molecules": "Zr₂H₁₅NO₁₀", "free_energy_at_25_C_kJ_per_mol": {"ωB97M-V": -94.2, "PBE0-D3(BJ)": -65.2, "r²SCAN-D4": -85.7, "LC-ωPBE-D3(BJ)": -90.9, "ωB97M-V in C-PCM": -144.6}, "energy_without_thermal_terms_by_ωB97M-V_kJ_per_mol": -163.6, "centre": "Zr6", "centre's_charge": 1.7, "centre's_neighbours": [{"atoms": "Zr6–O5", "group": "OH(Zr), which leaves", "length_ang": 2.222, "bond_order": 0.41, "charge": -0.83, "hydrogen_bonds_accepted": 0}, {"atoms": "Zr6–O8", "group": "OH", "length_ang": 2.021, "bond_order": 0.82, "charge": -0.88, "hydrogen_bonds_accepted": 0, "angle_from_the_leaving_atom": 88}, {"atoms": "Zr6–O9", "group": "OH", "length_ang": 2.031, "bond_order": 0.81, "charge": -0.88, "hydrogen_bonds_accepted": 0, "angle_from_the_leaving_atom": 173}, {"atoms": "Zr6–N10", "group": "NH₃", "length_ang": 2.417, "bond_order": 0.31, "charge": -0.8, "hydrogen_bonds_accepted": 0, "angle_from_the_leaving_atom": 83}, {"atoms": "Zr6–O12", "group": "OH", "length_ang": 2.105, "bond_order": 0.59, "charge": -0.86, "hydrogen_bonds_accepted": 1, "angle_from_the_leaving_atom": 85}, {"atoms": "Zr6–O13", "group": "OH", "length_ang": 2.07, "bond_order": 0.68, "charge": -0.84, "hydrogen_bonds_accepted": 1, "angle_from_the_leaving_atom": 86}]}, {"point": "saddle 2", "what": "Between the two ends of its descents, Zr6–O5 breaks.", "unstable_mode_per_cm": "95i", "that_mode_mostly_changes": ["O5–Zr6"], "free_energy_at_25_C_kJ_per_mol": {"ωB97M-V": -28.2, "PBE0-D3(BJ)": -7.7, "r²SCAN-D4": -26.2, "LC-ωPBE-D3(BJ)": -25.2, "ωB97M-V in C-PCM": -64.5}, "energy_without_thermal_terms_by_ωB97M-V_kJ_per_mol": -111.0, "centre": "Zr6", "centre's_charge": 1.78, "centre's_neighbours": [{"atoms": "Zr6–O5", "group": "OH(Zr), which leaves", "length_ang": 3.139, "bond_order": 0.06, "charge": -0.87, "hydrogen_bonds_accepted": 1}, {"atoms": "Zr6–O8", "group": "OH", "length_ang": 1.983, "bond_order": 0.92, "charge": -0.83, "hydrogen_bonds_accepted": 0, "angle_from_the_leaving_atom": 167}, {"atoms": "Zr6–O9", "group": "OH", "length_ang": 2.066, "bond_order": 0.67, "charge": -0.85, "hydrogen_bonds_accepted": 1, "angle_from_the_leaving_atom": 74}, {"atoms": "Zr6–N10", "group": "NH₃", "length_ang": 2.398, "bond_order": 0.32, "charge": -0.8, "hydrogen_bonds_accepted": 0, "angle_from_the_leaving_atom": 79}, {"atoms": "Zr6–O12", "group": "OH", "length_ang": 2.066, "bond_order": 0.68, "charge": -0.84, "hydrogen_bonds_accepted": 1, "angle_from_the_leaving_atom": 89}, {"atoms": "Zr6–O13", "group": "OH", "length_ang": 1.993, "bond_order": 0.87, "charge": -0.88, "hydrogen_bonds_accepted": 0, "angle_from_the_leaving_atom": 59}]}, {"point": "the products' complex", "molecules": "ZrH₉NO₅ + ZrH₆O₅", "free_energy_at_25_C_kJ_per_mol": {"ωB97M-V": -44.0, "PBE0-D3(BJ)": -25.9, "r²SCAN-D4": -41.4, "LC-ωPBE-D3(BJ)": -41.7, "ωB97M-V in C-PCM": -85.6}, "energy_without_thermal_terms_by_ωB97M-V_kJ_per_mol": -116.9, "centre": "Zr6", "centre's_charge": 1.7, "centre's_neighbours": [{"atoms": "Zr6–O5", "group": "OH(Zr), which leaves", "length_ang": 6.56, "bond_order": 0, "charge": -0.89, "hydrogen_bonds_accepted": 0}, {"atoms": "Zr6–O7", "group": "OH₂", "length_ang": 2.307, "bond_order": 0.32, "charge": -0.73, "hydrogen_bonds_accepted": 0}, {"atoms": "Zr6–O8", "group": "OH", "length_ang": 2.027, "bond_order": 0.8, "charge": -0.89, "hydrogen_bonds_accepted": 0}, {"atoms": "Zr6–O9", "group": "OH", "length_ang": 2.056, "bond_order": 0.7, "charge": -0.86, "hydrogen_bonds_accepted": 1}, {"atoms": "Zr6–N10", "group": "NH₃", "length_ang": 2.421, "bond_order": 0.31, "charge": -0.8, "hydrogen_bonds_accepted": 0}, {"atoms": "Zr6–O12", "group": "OH", "length_ang": 2.075, "bond_order": 0.67, "charge": -0.84, "hydrogen_bonds_accepted": 1}, {"atoms": "Zr6–O13", "group": "OH", "length_ang": 2.013, "bond_order": 0.85, "charge": -0.87, "hydrogen_bonds_accepted": 0}], "imaginary_modes_counted_as_real_per_cm": ["38i"]}], "barrier": {"at_25_C_kJ_per_mol": {"ωB97M-V": 66.0, "PBE0-D3(BJ)": 57.5, "r²SCAN-D4": 59.5, "LC-ωPBE-D3(BJ)": 65.7, "ωB97M-V in C-PCM": 80.1}, "range_over_the_methods_kJ_per_mol": 22.6, "that_range_as_percent_of_ωB97M-V's_barrier": 34, "by_ωB97M-V_it_runs": "from intermediate 1 to saddle 2", "its_parts_by_ωB97M-V_kJ_per_mol": {"energy_in_a_vacuum": 85.7, "the_continuum": -33.1, "zero_point_energy": 5.6, "thermal_enthalpy": -5.6, "minus_T_times_entropy": 13.4}, "the_same_rise_by_the_structures'_B3LYP-D4_kJ_per_mol": 63.9}, "rates": [{"celsius": 25, "barrier_by_ωB97M-V_kJ_per_mol": 66.0, "log10_of_the_rate_per_second_with_1_mol_per_L_of_etchant": {"ωB97M-V": 1.2, "PBE0-D3(BJ)": 2.7, "r²SCAN-D4": 2.4, "LC-ωPBE-D3(BJ)": 1.3, "ωB97M-V in C-PCM": -1.2}}, {"celsius": 80, "barrier_by_ωB97M-V_kJ_per_mol": 68.0, "log10_of_the_rate_per_second_with_1_mol_per_L_of_etchant": {"ωB97M-V": 2.8, "PBE0-D3(BJ)": 4.1, "r²SCAN-D4": 3.8, "LC-ωPBE-D3(BJ)": 2.8, "ωB97M-V in C-PCM": 0.7}}], "net_reaction": {"about": "That bond's reaction with the neutral reagent, between separate molecules in the continuum with no explicit water, each at 1 mol/L but for water, which is pure. The form of [NH2][Zr]([OH])([OH])[OH] that is used has NH₃(Zr) and O(Zr) in place of the named form's NH₂(Zr) and OH(Zr), since none was found that is clearly lower by ωB97M-V. Against eight measured equilibria, ωB97M-V's net reactions are 28 kJ/mol (109%) too favourable for the four in which HF replaces a borate's OH, and 6 (47%) off on average for the rest.", "smiles": "N + [OH][Zr]([OH])([OH])[O][Zr]([OH])([OH])[OH] >> [NH2][Zr]([OH])([OH])[OH] + [OH][Zr]([OH])([OH])[OH]", "free_energy_at_25_C_kJ_per_mol": {"ωB97M-V": 69.9, "PBE0-D3(BJ)": 67.2, "r²SCAN-D4": 69.0, "LC-ωPBE-D3(BJ)": 68.4, "CCSD(T)": 58.3, "ωB97M-V in C-PCM": 80.0}, "energy_without_thermal_terms_by_ωB97M-V_kJ_per_mol": 77.8}, "other_saddles_or_held_points": {"about": "These are the structures' own B3LYP-D4 energies, with no thermal terms, above the reactants' complex. None is on the paths above.", "list": [{"between": ["the products' complex", "an intermediate with the bond whole, and a new group other than water on the metal"], "is_a_saddle": true, "energy_kJ_per_mol": 57.6, "changing_bonds_ang": ["O–Zr 2.79"]}, {"between": ["intermediate 1", "an intermediate with the bond whole, and a new group other than water on the metal"], "is_a_saddle": true, "energy_kJ_per_mol": 68.0, "changing_bonds_ang": ["O–H 1.24", "O–H 1.36", "O–H 1.19", "O–H 1.10"]}]}, "starts_in_the_search": 9812, "series": ["M(OH)₃–OM(OH)₃, in which what changes is the element M", "Zr(OH)₃–OZr(OH)₃ with each etchant"], "structures_ang": {"the separate cluster": ["O -2.193 0.197 0.410", "Zr -0.830 1.626 0.613", "O -0.705 2.315 2.484", "O -1.152 3.175 -0.607", "O 0.803 0.642 0.095", "Zr 1.154 -1.198 -0.498", "O -0.678 -2.026 -0.481", "O 2.355 -2.143 0.782", "O 2.017 -1.304 -2.283", "H -1.859 -0.671 0.086", "H -0.730 1.782 3.292", "H -1.416 3.128 -1.537", "H -1.011 -2.685 -1.108", "H 2.250 -2.194 1.743", "H 1.997 -0.644 -2.992"], "the reactants' complex": ["O 2.470 -2.563 2.020", "Zr 1.743 -1.059 0.949", "O -0.080 -2.014 0.569", "O 3.290 -0.995 -0.378", "O 0.878 0.438 -0.404", "Zr -0.768 1.866 -0.242", "O 0.122 3.390 -1.228", "O -1.447 0.913 -1.997", "O -1.767 0.011 0.839", "N -0.777 -1.696 -2.109", "O 1.709 0.318 2.389", "O -2.554 2.738 0.151", "O 0.045 2.300 1.633", "H 2.810 -3.425 2.280", "H -0.265 -2.856 1.009", "H 4.018 -1.626 -0.287", "H 0.668 4.066 -0.804", "H -2.331 1.109 -2.338", "H -1.973 0.148 1.776", "H 0.032 -1.836 -2.722", "H -1.078 -0.671 -2.132", "H -0.515 -1.938 -1.123", "H 1.128 1.105 2.196", "H -3.354 2.353 0.532", "H -1.541 -2.299 -2.429", "H 1.234 0.392 -1.304", "H -1.203 -0.818 0.799", "H -0.495 2.649 2.355"], "saddle 1": ["O 1.868 -0.736 -0.932", "Zr 1.861 1.513 -0.511", "O 1.517 3.462 -0.188", "O 3.116 1.274 1.032", "O 0.063 0.879 0.532", "Zr -1.642 -0.475 0.183", "O 0.337 1.569 -2.248", "O -0.287 -1.962 -0.235", "O -2.222 0.358 1.950", "N -0.803 -2.507 2.547", "O 3.194 1.582 -2.027", "O -3.295 -1.589 0.053", "O -1.976 0.651 -1.484", "H 1.050 -1.286 -0.679", "H 0.989 4.112 -0.670", "H 3.657 0.527 1.318", "H 0.605 1.197 -3.102", "H -0.189 -2.437 0.618", "H -3.036 0.042 2.366", "H -1.782 -2.556 2.836", "H -0.590 1.222 -2.051", "H -0.342 -1.859 3.189", "H 3.133 1.253 -2.933", "H 2.167 -1.041 -1.801", "H -0.404 -3.431 2.733", "H -0.101 1.456 1.294", "H -4.217 -1.647 0.331", "H -2.672 0.428 -2.118"], "intermediate 1": ["O -1.004 -1.776 -0.890", "Zr 1.183 -1.416 -1.412", "O 3.050 -0.757 -1.742", "O 1.719 -3.022 -0.332", "O 0.904 -0.023 0.225", "Zr -0.564 1.448 1.009", "O 0.325 0.404 -2.541", "O 0.995 2.545 1.679", "O -1.957 2.630 1.897", "N -0.207 0.279 3.094", "O 0.754 -2.353 -3.154", "O -1.968 -0.101 0.755", "O -0.715 2.140 -0.937", "H -1.452 -1.125 -0.227", "H 3.405 0.080 -2.068", "H 1.194 -3.771 -0.021", "H -0.123 1.119 -1.974", "H 1.642 2.484 2.393", "H -2.903 2.435 1.939", "H 0.019 0.913 3.865", "H -0.257 0.234 -3.297", "H 0.578 -0.374 3.019", "H 0.158 -2.089 -3.867", "H -1.623 -1.916 -1.622", "H -1.013 -0.274 3.398", "H 1.775 0.177 0.602", "H -2.443 -0.542 1.471", "H -1.470 2.651 -1.261"], "saddle 2": ["O 1.162 0.297 2.087", "Zr 1.487 -1.651 0.865", "O 1.238 -2.770 2.557", "O 1.758 -3.268 -0.345", "O 1.009 -0.530 -0.819", "Zr -1.086 1.801 -0.642", "O -0.790 -1.662 0.997", "O -2.296 3.343 -0.946", "O -2.147 0.046 -0.397", "N -1.298 1.194 -2.952", "O 3.436 -1.179 1.126", "O -0.809 1.844 1.406", "O 0.826 2.163 -1.076", "H 1.934 0.867 2.223", "H 0.436 -3.169 2.919", "H 1.899 -4.146 0.035", "H -2.579 -0.409 -1.134", "H -2.022 4.248 -1.153", "H -1.354 -1.005 0.467", "H -0.958 1.942 -3.564", "H -1.241 -1.833 1.837", "H -2.259 0.994 -3.246", "H 3.810 -0.496 1.698", "H 0.391 0.911 1.848", "H -0.746 0.362 -3.181", "H 0.475 -0.893 -1.539", "H -1.553 1.713 2.013", "H 1.276 1.287 -1.083"], "the products' complex": ["O -2.124 -0.190 -1.415", "Zr -0.887 0.744 -2.769", "O 0.375 -1.150 -2.395", "O 0.664 1.679 -1.966", "O -0.841 0.154 -4.698", "Zr 1.090 -0.407 1.546", "O -1.043 -0.929 0.839", "O 0.809 -2.072 2.667", "O 0.634 1.427 0.737", "N -0.038 0.600 3.437", "O -2.139 2.283 -3.102", "O 1.742 -1.278 -0.220", "O 2.890 0.113 2.282", "H -3.002 0.188 -1.261", "H 0.920 -1.223 -1.535", "H 0.738 1.630 -0.975", "H -1.465 -0.632 -0.032", "H 0.154 -2.316 3.333", "H -0.064 2.038 1.010", "H -1.054 0.502 3.361", "H -1.349 -1.833 1.006", "H 0.148 1.602 3.532", "H -2.334 3.071 -2.576", "H 2.687 -1.374 -0.410", "H 0.227 0.167 4.326", "H -0.121 -0.372 -5.076", "H -0.042 -2.013 -2.538", "H 3.425 -0.411 2.894"]}, "run_times": ["search by a learned potential (OrbMol-v2) plus a model of solvation (28 atoms): 624 s on 32 vCPUs (AMD EPYC).", "convergence of saddles, with the descents to their ends, by B3LYP-D4 in C-PCM water, in PySCF, 6 runs (28 atoms): 779 to 1,600 s each on 16 vCPUs (AMD EPYC, Intel Xeon).", "relaxation of the lowest candidates by B3LYP-D4 in C-PCM water, in PySCF, 4 runs (28 atoms): 622 to 877 s each on 16 vCPUs (AMD EPYC).", "search by a learned potential (OrbMol-v2) plus a model of solvation, 7 runs (10 to 28 atoms): 28 to 1,203 s each on 16 vCPUs (AMD EPYC, Intel Xeon).", "vibrations by B3LYP-D4 in C-PCM water, in PySCF, 6 runs (28 atoms): 688 to 936 s each on 32 vCPUs (AMD EPYC, Intel Xeon).", "def2-TZVPD single points in PySCF, in four functionals in SMD water, and in ωB97M-V also in C-PCM and a vacuum, 9 runs (28 atoms): 597 to 1,025 s each on 8 vCPUs (AMD EPYC, Intel Xeon).", "relaxation of the lowest candidates by B3LYP-D4 in C-PCM water, in PySCF (15 atoms): 233 s on 8 vCPUs (AMD EPYC).", "vibrations by B3LYP-D4 in C-PCM water, in PySCF (15 atoms): 340 s on 16 vCPUs (AMD EPYC).", "relaxation of the lowest candidates by B3LYP-D4 in C-PCM water, in PySCF, 4 runs (4 to 13 atoms): 19 to 136 s each on 4 vCPUs (AMD EPYC, Intel Xeon).", "vibrations by B3LYP-D4 in C-PCM water, in PySCF, 4 runs (4 to 13 atoms): 12 to 175 s each on 4 vCPUs (AMD EPYC).", "search by a learned potential (OrbMol-v2) plus a model of solvation, 3 runs (4 to 10 atoms): 14 to 228 s each on 4 vCPUs (AMD EPYC).", "def2-TZVPD single points in PySCF, in four functionals in SMD water, and in ωB97M-V also in C-PCM and a vacuum, 5 runs (4 to 15 atoms): 14 to 511 s each on 4 vCPUs (AMD EPYC)."]}